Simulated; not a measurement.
{"formula": "CeCuOTe", "space_group": "P2_1/m", "property": "electric field gradients and quadrupole couplings", "method": {"name": "r²SCAN", "program": "dft", "known_error": "In our tests on 74 crystals, none a known magnet or with a U, 83 quadrupole couplings lay typically 10% from the measured ones, but small ones can be far off, and in four salts with nearly degenerate d orbitals Fe's Mössbauer splittings were mostly 1.6 to 3 times too large."}, "notes": ["The gradients are for atoms at rest. Vzz is the tensor's principal value of largest size. A coupling is the size of eQVzz/h, for the isotope's tabulated quadrupole moment Q (Stone, IAEA, INDC(NDS)-0833, 2021).", "Spin–orbit coupling is left out, which can move the gradients at and beside Ce and Te. In our tests it moved some heavy elements' by next to nothing, and Bi's in Bi₂Se₃ by over half.", "The gradients are those of the magnetic state, whose order, uneven filling of the orbitals or slight distortion can give a site a gradient or an asymmetry that the structure's symmetry forbids. Where it makes a site's atoms differ, the largest is given. An NQR line leaves out the hyperfine field of that order, which would split it.", "The remaining notes are on the crystal's structure and ground state.", "r²SCAN leaves the 4f electron of trivalent Ce at the Fermi level, which can make an insulator a metal. A partly filled 4f shell has several states in r²SCAN, and a calculation can end in one that is up to 0.1 eV per atom above the lowest.", "Beside the open 4f shell of trivalent Ce, Eu or Yb, the gap in r²SCAN usually opens at the 4f levels, and was 4 to 8 times too narrow in our tests on five oxides.", "r²SCAN can choose the wrong magnetic order, or give one to a crystal that really has none."], "caution": "The crystal's structure or ground state is in some doubt; see the notes after the results.", "values": {"sites": {"Ce": {"Vzz_1e21_V_per_m2": null}, "Cu": {"Vzz_1e21_V_per_m2": 0.41, "asymmetry": 0.59, "Vzz_axis": "at 31° to its shortest bond (to Te)", "isotope": "63Cu", "quadrupole_coupling_size_MHz": 2.2, "highest_NQR_line_MHz": 1.16}, "O": {"Vzz_1e21_V_per_m2": -0.35, "asymmetry": 0.4, "isotope": "17O", "quadrupole_coupling_size_MHz": 0.219, "highest_NQR_line_MHz": 0.064}, "Te": {"Vzz_1e21_V_per_m2": 7.53, "asymmetry": 0.3}}}, "structure": {"cell": {"a": 4.149, "b": 4.136, "c": 9.338, "beta": 91.48}, "sites": [["Ce", "2e", 0.2372, 0.25, 0.3752], ["Cu", "2e", 0.7878, 0.25, 0.0011], ["O", "2e", 0.7503, 0.25, 0.4983], ["Te", "2e", 0.2685, 0.25, 0.8245]], "relaxed_in": "r²SCAN", "starting_structure": "a calculated one from the Materials Project"}, "ground_state": {"method": "r²SCAN", "program": "dft", "energy_above_hull_meV_per_atom": 14, "magnetic_order": "ferromagnetic", "kind_of_order_is_decided_in_this_method": false}, "notes_on_the_results": {"notes": ["In 10²¹ V/m², Vzz comes out as +9.44 (asymmetry 0.29) at Ce. That isn't given as a value, since the f shell may be partly filled, and this calculation can't be relied on for which of its orbitals are filled.", "By Löwdin's projections, Cu's d orbitals hold 9.86 electrons, and dxy + dx²−y² − (dxz + dyz)/2 − dz² is 0.00, with z along the axis of Vzz. These counts move charge from anions to cations, so they compare only between sites with like neighbours, and to about 0.03 electron. A positive imbalance makes Vzz more positive, but uneven p orbitals, which aren't counted, often outweigh it.", "The remaining notes are on the crystal's structure and ground state.", "The crystal's relaxation began in space group P4/nmm with 8 atoms in the primitive cell, and didn't keep that symmetry.", "The magnetic order is undecided, since an order that lay near or below parallel spins in rougher runs has no final run on this structure."]}, "run_times": {"this_property": ["r²SCAN single point with electric field gradients (16 atoms, 126 k-points, spin-polarised): 7.6 min on 16 vCPUs (AMD EPYC).", "r²SCAN single point (16 atoms, 126 k-points, spin-polarised): 6.0 min on 16 vCPUs (AMD EPYC).", "Together these used 3.6 vCPU-hours."]}}